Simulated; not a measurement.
{"formula": "CrTa2Se6", "space_group": "C2/m", "property": "orbital make-up of the electronic states", "method": {"name": "r²SCAN+rVV10, with Löwdin's projections of the states", "program": "our DFT code", "known_error": "In our tests on 61 crystals, our DFT code and VASP agreed within 0.05 eV on a centre and 1 point on a share nine times in ten, but another choice of orbitals often changes a share by 10 to 60% of itself, and typically moves a centre by 0.1 eV, or by 0.3 for an early metal's d and 0.7 for a metal's p."}, "notes": ["Our DFT code projects the states on free atoms' orbitals, made orthogonal by Löwdin's method, and our own script averages over energy, so counts and shares are approximate.", "A shell's centre is the mean energy of the middle 80% of its filled states, over all its element's atoms, and its marks are the means around their 10% and 90% points. Its count includes its share of the bonds, so a formally empty shell has one too.", "Energies are from the Fermi level, and states are counted down to −17 eV. A shell may have gaps between its marks, so its centre is a mean and needn't be a level. Weight in a distant band can pull a mark far out, and the centre too.", "Densities of states are of both spins, and are converged to about 5%, except beside narrow peaks and in dips. Those at the Fermi level are averaged over about 0.1 eV, so beside a steep edge they take in its tail.", "The rest of the states lies in shells that aren't named, such as most elements' outer s, or in no orbital, as between the atoms. Most metals' empty p shells aren't projected on, so their neighbours' counts and shares take in part of that weight.", "These states are calculated without spin–orbit coupling, which would split Se 4p and Ta 5d.", "The remaining notes are on the crystal's structure and ground state.", "Without a U, r²SCAN+rVV10 can turn an insulating sulfide or selenide with moments into a metal, as r²SCAN did GaV₄S₈ in our tests, though most such metals had no gap in HSE06 either.", "r²SCAN+rVV10 can give a metal moments that are too large, or that the real one lacks, and can choose the wrong order."], "caution": "The crystal's structure or ground state is in some doubt; see the notes after the results.", "values": {"filled_shells": {"Cr 3d": {"electrons_per_atom": 4.8, "centre_eV": -2.78, "lower_mark_eV": -5.5, "upper_mark_eV": -1.4}, "Ta 5d": {"electrons_per_atom": 3.7, "centre_eV": null, "lower_mark_eV": null, "upper_mark_eV": -1.1}, "Se 4p": {"electrons_per_atom": 4.4, "centre_eV": -3.59, "lower_mark_eV": -5.6, "upper_mark_eV": -1.6}}, "states_at_the_fermi_level_per_eV_per_atom": 0.26, "mean_states_per_eV_per_atom_in_ranges_from_the_fermi_level": {"−1.5 to 0 eV": 0.26, "−0.3 to 0 eV": 0.22, "0 to 0.3 eV": 0.34, "0 to 1.5 eV": 0.59}, "shares_at_the_fermi_level_percent": {"Ta 5d": 61, "Se 4p": 27, "Cr 3d": 8, "the rest": 5}, "states_at_the_fermi_level_per_eV_per_atom_of_its_element": {"Cr 3d": 0.19, "Ta 5d": 0.72, "Se 4p": 0.11}}, "structure": {"cell": {"a": 16.171, "b": 3.521, "c": 7.575, "beta": 108.74}, "sites": [["Cr", "2a", 0, 0, 0], ["Ta", "4i", 0.341, 0, 0.6736], ["Se", "4i", 0.1646, 0, 0.082], ["Se", "4i", 0.1677, 0, 0.5831], ["Se", "4i", 0.4962, 0, 0.2376]], "relaxed_in": "r²SCAN+rVV10", "starting_structure": "a calculated one from the Alexandria database"}, "ground_state": {"method": "r²SCAN+rVV10", "program": "our DFT code", "energy_above_hull_meV_per_atom": 10, "magnetic_order": "ferromagnetic", "kind_of_order_is_decided_in_this_method": false}, "notes_on_the_results": {"notes": ["Part of Ta 5d lies far down, among the s bands, which pull its lower mark down to −9.7 eV, and can pull its centre too, which comes out at −3.90 eV, so neither is given as a value.", "Within 1.5 eV of the Fermi level the density of states, per eV and atom and averaged over about 0.1 eV, is highest (0.97) at the upper end of that range. Within 1.5 eV of the Fermi level it is lowest (0.15) at −0.60 eV.", "The remaining notes are on the crystal's structure and ground state.", "The magnetic order is undecided, since the lowest states are too close to rank with confidence."]}, "run_times": {"this_property": ["Our DFT code, r²SCAN+rVV10 single point with density of states (9 atoms, 500 k-points, 3,249-point k-mesh for the density of states, spin-polarised): 2.9 min on 16 vCPUs (AMD EPYC)."]}}